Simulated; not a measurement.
{"formula": "Li2EuSi", "space_group": "Pmmn", "property": "band gap", "method": {"name": "HSE06, without phonons or spin–orbit coupling", "program": "dft", "known_error": "In our tests HSE06 closed several narrow gaps, of up to 0.3 eV, and an optical one of 0.75 eV. A zero can also be false where the real crystal has a lower symmetry."}, "notes": ["The remaining notes are on the crystal's structure and ground state.", "r²SCAN puts Eu's filled 4f levels too high, which narrows the gap of a compound of divalent Eu or closes it, and its volume can be 5% too small.", "r²SCAN can choose the wrong magnetic order in a metal."], "caution": "The crystal's structure or ground state is in some doubt; see the notes after the results.", "structure": {"origin_choice": 2, "cell": {"a": 4.586, "b": 5.906, "c": 6.422}, "sites": [["Li", "4e", 0.25, 0.0275, 0.0978], ["Eu", "2a", 0.25, 0.25, 0.5727], ["Si", "2b", 0.25, 0.75, 0.7683]], "relaxed_in": "r²SCAN", "starting_structure": "a calculated one from the Alexandria database"}, "values": {"band_gap_eV": 0.0}, "ground_state": {"method": "r²SCAN", "program": "dft", "energy_above_hull_meV_per_atom": 0, "band_gap_eV": 0.0, "magnetic_order": "ferromagnetic"}, "notes_on_the_results": {"notes": ["Neither spin has a gap at the Fermi level in HSE06.", "The remaining notes are on the crystal's structure and ground state.", "Learned potentials relaxed some other structures of this formula and put them higher, and DFT didn't calculate them, so one may still be lower."]}, "run_times": {"this_property": ["HSE06 single point with band energies, 2 runs (8 atoms, 108 k-points, bands at 12 k-points, spin-polarised): 42 to 78 s each on 16 vCPUs (Intel Xeon).", "PBEsol+U single point, 2 runs (8 atoms, 16 k-points, spin-polarised): 7 to 10 s each on 4 vCPUs (Intel Xeon).", "PBEsol+U search for the lowest filling of the orbitals (8 atoms, 16 k-points, spin-polarised, light settings): 17 s on 4 vCPUs (Intel Xeon).", "Together these used 34 vCPU-minutes."]}}